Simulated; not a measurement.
{"formula": "KAtBr4", "space_group": "I4/mcm", "property": "spin–orbit splittings at the band edges", "method": {"name": "r²SCAN with spin–orbit coupling", "program": "dft", "known_error": "In our tests on 11 semiconductors with no atom heavier than tellurium, r²SCAN's split-off energies were typically 5% under the measured ones (in Carrier and Wei, arXiv:cond-mat/0403409), while its gaps are usually too narrow, and its spin splittings have had only one test against measurement (Sakano et al., arXiv:1205.3005)."}, "notes": ["The bands, and so the gap, were made self-consistent with spin–orbit coupling, with no atom moved.", "The crystal has an inversion, which with time reversal keeps every level twofold, so no band's spins are split.", "Coordinates of k are in the reciprocal axes of the conventional cell.", "The remaining notes are on the crystal's structure and ground state.", "Nearly all the compounds of At from which the hull is built are copies of like elements' compounds, so a missing competing phase is likelier than usual.", "Spin–orbit coupling, left out unless a result names it, is strong in At. In our r²SCAN tests it raised four astatides' formation energies by 0.2 eV per At atom, lowered KAtF₄'s by as much, and narrowed the astatides' gaps by up to 0.9 eV.", "The gap of a halide in r²SCAN+rVV10 is typically 25 to 35% too narrow, by our tests."], "structure": {"cell": {"a": 7.898, "c": 14.102}, "sites": [["K", "4a", 0, 0, 0.25], ["At", "4d", 0, 0.5, 0], ["Br", "16l", 0.1763, 0.6763, 0.1362]], "relaxed_in": "r²SCAN+rVV10", "starting_structure": "a guess, made by putting other elements into another crystal's structure, with its cell estimated from like compounds, by learned potentials and a fit to DFT's volumes"}, "values": {"r²SCAN_gap_without_the_coupling_eV": 2.11, "r²SCAN_gap_with_the_coupling_eV": 2.01, "valence_top_at": "near k = (0.33, 0.31, 0.69)", "conduction_bottom_at": "zone-boundary point k = (0, 0, 1)", "valence_spin_splitting_meV": 0, "valence_spin_splitting_coefficient_α_eV_Å": 0, "conduction_spin_splitting_meV": 0, "conduction_spin_splitting_coefficient_α_eV_Å": 0}, "ground_state": {"method": "r²SCAN+rVV10", "program": "dft", "energy_above_hull_meV_per_atom": 0, "magnetic_order": "none"}, "notes_on_the_results": {"notes": ["Without the coupling, neither edge is a threefold level that lies clear of the other bands, so no split-off energy is given."]}, "run_times": {"this_property": ["r²SCAN single point, 2 runs (12 atoms): 13 s (3×3×3 k-mesh) and 33 s (5×5×5 k-mesh) on 4 vCPUs (Intel Xeon).", "r²SCAN single point with band energies (12 atoms, 3×3×3 k-mesh, bands at 42 k-points): 11 s on 16 vCPUs (Intel Xeon).", "r²SCAN single point with band energies (12 atoms, 3×3×3 k-mesh, bands at 37 k-points): 50 s on 4 vCPUs (Intel Xeon).", "r²SCAN+SOC single point with band energies (12 atoms, 3×3×3 k-mesh, with a search for the band edges over many further k-points): 5.0 min on 16 vCPUs (Intel Xeon).", "Together these used 90 vCPU-minutes."]}}